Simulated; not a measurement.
{"formula": "Ba2SiO4", "space_group": "Pnma", "property": "barrier to an ion's migration", "of": {"ion": "Ba", "charge": 2, "mechanism": "vacancy", "path": "the easiest"}, "method": {"name": "r²SCAN in a supercell, on paths from nudged elastic bands in the learned potential PET-MAD", "program": "The DFT code, with UPET 0.3.1 and ASE 3.30 for the paths", "known_error": "For doubly charged ions in crystals without moments we have compared only four barriers with measurements, which plain r²SCAN missed by 0.1 to 0.3 eV, three of them too low."}, "notes": ["The barrier is the least energy, above the lowest form of one isolated vacancy, at which the hops that were found join into an endless path. The energy to make the vacancy, its binding to other defects, and zero-point motion are left out.", "The supercell has 56 atoms and repeats every 9.5 Å, with the crystal's lattice held. The vacancy is made by removing Ba²⁺, against a uniform background charge, so no polaron goes with it.", "The potential's own figures and the size corrections come from structures that the learned potential PET-MAD relaxed and DFT didn't. The potential was trained on r²SCAN, and has no notion of charge.", "Each energy has its own size correction, for the strain between the defect and its periodic copies, which the potential finds in a cell of 224 atoms. By a sum over point charges, the charge's interaction with its copies makes the barrier too high by about 0.8 eV divided by the static permittivity, which wasn't calculated.", "An element's sites are numbered in the order in which the structure lists them.", "The search follows a limited number of forms and hops, and can miss a lower path.", "Fixed settings of the search for hops, unless a run says otherwise: BFGS relaxes the defect's forms to 0.015 eV/Å or for 150 steps, whichever comes first. Each hop is first relaxed halfway along, in up to 5 of the roomiest ways past the atoms in between. Only hops that may bear on a barrier, and a few more, get a band, by one of those ways. Another way gets one only if its middle lies below that band's top, so a lower way can be missed. A band starts with 5 to 9 images between its ends, and has springs of 1 eV/Å² and the improved tangent. FIRE moves it to 0.3 eV/Å or for 25 steps, and then, with its top image climbing and looser limits for the others, to 0.04 eV/Å or for 80 steps. A band that passes a resting place is split there. A top image that hasn't settled is then moved on its own, by BFGS. A hop is given up if its ends relax to other places, if over 0.12 eV/Å is left on its top image, or if an atom jumps over 2.2 Å between images. In a larger cell BFGS relaxes each form and saddle to 0.01 eV/Å or for 110 steps, with a saddle kept from moving along its band. Any band still running 120 minutes into the search is stopped, and so is any relaxation at 180 minutes.", "Fixed settings of DFT's correction of a hop: it takes up to 10 quasi-Newton steps, which start from the potential's force constants and move no atom over 0.2 Å. They end once the next is predicted to change the energy by under 0.02 eV, or 0.06 after the last that is allowed, and that change is added. A saddle whose first forces reach 0.15 eV/Å (rms) is also tested by a step off it, if any step is left.", "The remaining notes are on the crystal's structure and ground state.", "The gap in r²SCAN is typically 20 to 30% too narrow, by our tests."], "values": {"barrier_eV": 1.64, "path_crosses_the_crystal": "in the bc plane", "hops_calculated_in_DFT": [{"between": "Ba2 and Ba1", "length_Å": 3.86, "saddle_above_the_lowest_form_eV": 1.64}, {"between": "Ba2 and Ba1", "length_Å": 4.06, "saddle_above_the_lowest_form_eV": 1.9}], "neighbours_of_the_moving_ion": {"at_the_limiting_saddle": "4 O at 2.47 to 2.70 Å and 3 Si at 3.19 to 3.65 Å", "nearest_other_atom_there": "O at 3.42 Å", "nearest_O_there_had_they_not_moved": "1.95 to 2.68 Å", "nearest_O_when_it_is_on_its_lattice_site": "9 at 2.68 to 3.11 Å"}, "size_correction_in_the_barrier_eV": 0.03, "by_the_learned_potential_alone": {"barrier_eV": 1.53, "energies_along_the_limiting_hop_without_size_correction_eV": [0.0, 0.14, 0.55, 1.2, 1.5, 1.32, 1.07, 0.84, 0.73], "limiting_hop_bows_by_Å": 0.2}}, "structure": {"cell": {"a": 7.521, "b": 5.802, "c": 10.257}, "sites": [["Ba", "4c", 0.0086, 0.25, 0.1943], ["Ba", "4c", 0.3389, 0.25, 0.9155], ["Si", "4c", 0.272, 0.25, 0.5794], ["O", "4c", 0.1941, 0.25, 0.4291], ["O", "4c", 0.4885, 0.25, 0.584], ["O", "8d", 0.1929, 0.0189, 0.6498]], "relaxed_in": "r²SCAN", "starting_structure": "a calculated one from the Materials Project"}, "ground_state": {"method": "r²SCAN", "program": "dft", "energy_above_hull_meV_per_atom": 0, "magnetic_order": "none"}, "notes_on_the_results": {"notes": ["As the potential relaxes it, without DFT, the vacancy is lowest at Ba2. It is 0.68 eV higher at Ba1.", "The path that was followed crosses the crystal along b. With other hops, which only the potential followed here and puts no higher than the limiting one, a path crosses the crystal in the bc plane.", "On the potential's vacancy and saddle, r²SCAN found forces of 0.09 eV/Å (rms). Relaxing them in r²SCAN moved atoms by up to 0.07 Å. That took 1 step for the vacancy and 1 step for the saddle.", "Of 8 candidate hops, the potential has a finished band for 4. With no correction for the cell's size, it has the limiting hop's top at 1.50 eV. The lowest hops that this calculation left to the potential are one from Ba2 to Ba1, of 3.79 Å in the ac plane, with its top at 1.31 eV; one from Ba2 to Ba2, of 4.16 Å, at 2.20 eV. Those with no finished band include one from Ba2 to Ba1, of 4.20 Å along ⟨102⟩, whose roughly relaxed middle lies at 3.00 eV.", "Joining hops into one network in all three directions takes 1.90 eV, by a calculation that rests partly on structures which only the potential relaxed.", "In the supercell the potential has 1.50 eV for the saddle that limits its own easiest path, and on the same structures, with no atom moved, a second potential, PET-OMat, has 1.55 eV."]}, "run_times": {"this_property": ["The learned potential PET-MAD, relaxations and nudged elastic bands for a vacancy's hops, then single points of the smaller cell in PET-OMat (55 atoms, at least 4 paths, minima and saddles relaxed again with 223 atoms): 3.8 min on 16 vCPUs (AMD EPYC).", "The learned potential PET-MAD, finite-difference Hessian to precondition DFT's steps, 3 runs (55 atoms): 60 to 62 s each on 4 vCPUs (AMD EPYC), summing to 3.0 min.", "r²SCAN single point, 6 runs (55 atoms, 1 k-point, charged cell): 13 to 17 s each on 4 vCPUs (AMD EPYC), summing to 89 s.", "Together these used 79 vCPU-minutes."]}}